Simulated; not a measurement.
{"title": "GaCH₃(g) → GaCH₃*, on GaP(110)", "sort": "adsorption of a growth species", "process": "epitaxy on GaP from the vapour, or its doping, pretreatment or contamination", "equation": "GaCH₃(g) → GaCH₃*", "surface": "GaP(110): unreconstructed, and the face of cleavage rather than the usual one of growth. It is clean. In the equation, * marks a group on the surface.", "molecules": ["monomethylgallium"], "series": [{"series": "adsorption of a growth species, as the crystal changes (reaction: GaCH₃(g) → GaCH₃*; face: (110); cover: none)", "what_changes": "the crystal", "here": "GaP"}, {"series": "adsorption of a growth species, as the face changes (reaction: GaCH₃(g) → GaCH₃*; crystal: GaP; cover: none)", "what_changes": "the face", "here": "(110)"}, {"series": "adsorption of a growth species, as the reaction changes (crystal: GaP; face: (110); cover: none)", "what_changes": "the reaction", "here": "GaCH₃(g) → GaCH₃*"}], "method": {"slab": "The slab has 5 atomic layers, and was built at the bulk's r²SCAN+rVV10 lattice constants. Its lowest layer is held, as is the underside's ending of H. The top's reconstruction and cover were chosen, and weren't tested against others. For this record DFT relaxed all but the 24 held atoms of the slab's 72 (Ga₃₀P₃₀H₁₂), in a periodic cell of 11.53 by 10.87 Å at 90° (1.25 nm²) that is 25 Å high. Any DFT that went into making the slab beforehand, as for its lattice constants, was done in our DFT code, another plane-wave PAW code.", "dft": "Plane-wave PAW DFT in VASP 6.6.1, with a cutoff of 500 eV, a 2×2 mesh of k-points shifted from Γ by 0.5 and 0.5 of a step, Gaussian smearing of 0.02 eV and a dipole correction. Each gas is one molecule in a box, at the same cutoff. The PAW datasets are VASP's C_GW_new, Ga_d, H_GW and P_h, whose projectors are applied in real space on slabs. Structures were converged on r²SCAN+rVV10's own forces, to 0.03 eV/Å unless a doubt says otherwise, by our optimiser, in which a learned potential only chooses the next point. Each energy is then a single point from a fresh start, with its total moment held at a whole number. Where a closed shell on a slab had orbitals that polarise easily, or a narrow gap, a start with opposed moments was tried too, and a triplet if that won, if the gap was narrow or, in r²SCAN+rVV10, if one atom had filled and empty levels close together. A molecule with a small gap was tried at other total moments. Other methods began from r²SCAN+rVV10's moments, and on a slab kept an open shell's total. The lowest state is given, and that search can miss a lower one. The values in HSE06-D3(BJ), rev-vdW-DF2 and RPBE are such single points on r²SCAN+rVV10's structures, and not those methods' own minima or saddles. RPBE has no dispersion term, so can put a state that dispersion binds, as it does a large adsorbed molecule, far too high. Short launches in RPBE start each run, seed its spins, and print the charges of r²SCAN+rVV10's orbitals, which they then hold still. Their energies and forces, of which VASP can warn, aren't used.", "search": "Where a state's sites or forms were searched, that was done with the potential PET-MAD (PET-MAD-S 1.6, learned from r²SCAN without spin), with D3(BJ) added. DFT relaxed the lowest few, and its lowest is given, passing over any that were seen to have split or swapped atoms. A lower form may exist."}, "known_errors": ["This sort of step hasn't been checked against measurements. Where 17 of our saddles' energies from the gas were set against experiments, mostly for small molecules on silicon and metals, r²SCAN+rVV10 was off by 0.38 eV on average (70% of their mean size), and too low in 16. On the same structures the error was 0.30 eV (55%) in rev-vdW-DF2, 0.28 eV (51%) in RPBE. These checks, and any counts of repeated searches, are from calculations in our DFT code, another code. On our DFT code's structures for 81 cases, VASP's barriers and energies differed from that code's by a mean 0.016 eV in r²SCAN+rVV10 (1.4% of their mean size), by 0.009 eV or less in HSE06-D3(BJ) and RPBE (under 1%), and by 0.031 eV in rev-vdW-DF2 (3%). In the 38 quickest of 64 cases that were repeated whole, r²SCAN+rVV10's values differed by a median 0.013 eV (1%). But three of those searches ended with another path or site, and had values up to fourfold, or 1.5 eV, apart.", "In our DFT code, a finer k-mesh moved barriers and reaction energies by under 0.01 eV on average (under 1%), and by 0.17 eV at most.", "Energies are electronic ones, extrapolated to no smearing, with no zero-point, thermal or entropy terms and no spin–orbit coupling. They hold for this slab and coverage, and the slab's size wasn't varied for this case."], "values": [{"quantity": "adsorption energy", "definition": "The energy with the molecule in the lowest place that was found, less that of the surface and the molecule apart, so it's negative where it binds. No path from the gas was calculated.", "eV": {"r²SCAN+rVV10": -2.09, "HSE06-D3(BJ)": -2.12, "rev-vdW-DF2": -1.82, "RPBE": -1.29}, "agreement": "The slab's 3 methods with dispersion agree on the sign, and span 0.30 eV, or 14% of r²SCAN+rVV10's value. RPBE, without dispersion, has the same sign as r²SCAN+rVV10."}], "notes": ["HSE06-D3(BJ)'s exact exchange is on VASP's coarser grid (PRECFOCK = Fast). "], "states": {"about": "All of these are r²SCAN+rVV10's, unless a key names another method. An atom's number is its place in the cell, and a bonded neighbour is any atom within about 1.3 times the sum of the covalent radii, which at a saddle can be a mere contact. A slab's gap and edges are those of the whole thin slab at its k-points, surface states and underside included, so they aren't the material's own. Those points omit Γ, so they can overstate even the slab's gap, and serve only to compare states. Where a molecule has no bound empty level, its LUMO is a state of its box. The dipole is the whole cell's, and is positive where its positive end is on top. Bader's charges are from VASP's smooth valence density, in basins that critic2 found, and in tests lay up to 0.23 e from those of our DFT code (about 6% of Si's, and 10% of H's). ", "each": [{"state": "the surface", "formula": "Ga₃₀P₃₀H₁₂", "forms_relaxed_by_dft": 1, "gap_eV": {"r²SCAN+rVV10": 1.88, "HSE06-D3(BJ)": 2.34}, "band_edges_from_the_vacuum_eV": {"r²SCAN+rVV10": {"highest_filled": -5.79, "lowest_empty": -3.92}, "HSE06-D3(BJ)": {"highest_filled": -6.03, "lowest_empty": -3.69}}, "dipole_e_Å": -0.24}, {"state": "GaCH₃ in the gas", "formula": "GaCH₃", "bonded_neighbours_Å": {"Ga1": "C2 2.02", "C2": "H5 1.10, H3 1.10, H4 1.10, Ga1 2.02"}, "bader_charges_e": {"Ga1": 0.5, "C2": -0.38}, "homo_lumo_gap_eV": {"r²SCAN+rVV10": 3.08, "HSE06-D3(BJ)": 3.62}}, {"state": "GaCH₃ on the surface", "formula": "Ga₃₁P₃₀CH₁₅", "forms_relaxed_by_dft": 5, "bonded_neighbours_Å": {"Ga73": "C74 1.97, Ga5 2.52, P8 2.78, P9 2.83", "C74": "H76 1.09, H75 1.09, H77 1.09, Ga73 1.97"}, "bader_charges_e": {"Ga73": 0.69, "C74": -0.37}, "gap_eV": {"r²SCAN+rVV10": 1.81, "HSE06-D3(BJ)": 2.28}, "band_edges_from_the_vacuum_eV": {"r²SCAN+rVV10": {"highest_filled": -5.42, "lowest_empty": -3.61}, "HSE06-D3(BJ)": {"highest_filled": -5.67, "lowest_empty": -3.38}}, "dipole_e_Å": -0.02, "positions_Å": "Ga5 5.76 2.74 14.95; P8 3.93 6.52 15.08; P9 7.60 6.52 15.09; Ga73 5.72 4.83 16.37; C74 5.73 5.62 18.17; H75 6.61 5.26 18.71; H76 5.75 6.71 18.13; H77 4.83 5.30 18.70"}]}, "run_times": ["relaxations with the learned potential PET-MAD and D3(BJ) (77 atoms): 117 s on 8 vCPUs (AMD EPYC).", "r²SCAN+rVV10 relaxation in VASP, with the learned potential PET-MAD choosing the steps, 6 runs (72 to 77 atoms): 647 to 2,313 s each on 32 vCPUs (AMD EPYC, Intel Xeon).", "r²SCAN+rVV10 single point in VASP, after a rough start in RPBE, 6 runs (72 to 77 atoms): 361 to 664 s each on 32 vCPUs (AMD EPYC, Intel Xeon).", "rev-vdW-DF2 single point in VASP, after a rough start in RPBE, 2 runs (72 to 77 atoms): 280 to 320 s each on 32 vCPUs (AMD EPYC).", "RPBE single point in VASP, after a rough start in RPBE, 2 runs (72 to 77 atoms): 159 to 201 s each on 32 vCPUs (AMD EPYC).", "HSE06-D3(BJ) single point in VASP, after a rough start in RPBE, 2 runs (72 to 77 atoms): 1,335 to 1,730 s each on 32 vCPUs (AMD EPYC).", "r²SCAN+rVV10 relaxation of a molecule in VASP, with the learned potential PET-MAD choosing the steps (5 atoms): 1,376 s on 8 vCPUs (AMD EPYC).", "r²SCAN+rVV10 single point of a molecule in VASP, after a rough start in RPBE (5 atoms): 331 s on 8 vCPUs (AMD EPYC).", "rev-vdW-DF2 single point of a molecule in VASP, after a rough start in RPBE (5 atoms): 234 s on 8 vCPUs (AMD EPYC).", "RPBE single point of a molecule in VASP, after a rough start in RPBE (5 atoms): 148 s on 8 vCPUs (AMD EPYC).", "HSE06-D3(BJ) single point of a molecule in VASP, after a rough start in RPBE (5 atoms): 182 s on 8 vCPUs (AMD EPYC)."]}